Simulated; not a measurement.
{"formula": "TaRhIrPt", "space_group": "Pmmm", "property": "relaxed structure and formation energy", "method": {"name": "r²SCAN", "program": "dft", "known_error": "On alloys and other crystals with few anions or none in our tests, it missed measured formation enthalpies by 0.05 eV per atom and volumes by 1.5% on average. Its competing phases and elements may have used any of our builds. Put on one zero, their energies agreed within 0.13 meV per atom in nine of ten, but about one magnetic run in fifty ended in another state."}, "notes": ["A learned potential took the relaxation's first steps, and DFT finished it. No distortion of lower symmetry was looked for, except any that an order of spins or orbitals brings, so the crystal may be unstable against one.", "The values with spin–orbit coupling rest on a further run, with no atom moved. All the others leave it out.", "The hull is built from a list of measured and predicted phases of these elements, in the same method. Most of those were relaxed by a learned potential and then loosely by DFT, which in a few left the potential's cell as it was.", "In our tests the cohesive energies of 22 transition metals missed by 0.4 eV per atom on average, and a compound carries its elements' errors in proportion.", "The states at the Fermi level are averaged over about 0.1 eV.", "The formation energy is relative to bcc Ta, fcc Rh, fcc Ir and fcc Pt.", "Our list of phases has no other structure of this formula, so none was compared."], "structure": {"cell": {"a": 3.838, "b": 3.929, "c": 3.955}, "sites": [["Ta", "1a", 0, 0, 0], ["Rh", "1d", 0.5, 0, 0.5], ["Ir", "1f", 0.5, 0.5, 0], ["Pt", "1g", 0, 0.5, 0.5]], "relaxed_in": "r²SCAN", "before_relaxation": {"source": "a calculated one from the Alexandria database", "space_group": "Pmmm", "cell": {"a": 3.871, "b": 3.963, "c": 3.98}, "sites": [["Ta", "1a", 0, 0, 0], ["Rh", "1d", 0.5, 0, 0.5], ["Ir", "1f", 0.5, 0.5, 0], ["Pt", "1g", 0, 0.5, 0.5]]}}, "values": {"formation_energy_eV_per_atom": -0.715, "energy_above_hull_meV_per_atom": 26, "cohesive_energy_eV_per_atom": 7.27, "band_gap_eV": 0.0, "states_at_fermi_level_per_eV_per_atom": 0.61, "unenhanced_sommerfeld_coefficient_mJ_per_K2_per_mol_of_atoms": 1.43, "density_g_per_cm3": 18.68, "volume_Å3_per_atom": 14.91, "magnetic_order": "none", "formation_energy_with_spin_orbit_eV_per_atom": -0.713, "band_gap_with_spin_orbit_eV": 0.0, "states_at_fermi_level_with_spin_orbit_per_eV_per_atom": 0.62, "dimensions_of_bonding": 3, "is_polar": false, "nearest_neighbours_Å": {"Rh–Pt": 2.75, "Ta–Ir": 2.75}, "neighbours": {"Ta": "4 Ir at 2.75 Å, 4 Rh at 2.76 Å and 4 Pt at 2.79 Å [cuboctahedron]", "Rh": "4 Pt at 2.75 Å, 4 Ta at 2.76 Å and 4 Ir at 2.79 Å [cuboctahedron]", "Ir": "4 Ta at 2.75 Å, 4 Pt at 2.76 Å and 4 Rh at 2.79 Å [cuboctahedron]", "Pt": "4 Rh at 2.75 Å, 4 Ir at 2.76 Å and 4 Ta at 2.79 Å [cuboctahedron]"}, "shortest_distances_of_other_pairs_Å": {"Ta–Ta": 3.84, "Rh–Rh": 3.84, "Ir–Ir": 3.84, "Pt–Pt": 3.84}, "lowest_mixture_of_other_formulas": [{"formula": "TaIr3", "space_group": "Pm-3m", "share_of_atoms": 0.333, "formation_energy_eV_per_atom": -0.751, "structure_is_from": "the Materials Project"}, {"formula": "TaRhPt2", "space_group": "Cmcm", "share_of_atoms": 0.333, "formation_energy_eV_per_atom": -0.75, "structure_is_from": "our own calculations"}, {"formula": "TaRh2Pt", "space_group": "P4/mmm", "share_of_atoms": 0.333, "formation_energy_eV_per_atom": -0.722, "structure_is_from": "OQMD"}], "energy_above_that_mixture_meV_per_atom": 26}, "notes_on_the_results": {"notes": ["No lower state came from starting with parallel or opposed spins."]}, "run_times": {"relaxation_and_ground_state": ["The learned potential PET-MAD, first guess at the structure, which DFT may not use (4 atoms): 17 s on 4 vCPUs (AMD EPYC).", "r²SCAN single point, 13 runs: from 5 s (4 atoms, 640 k-points, light settings) to 20 s (8 atoms, 320 k-points, spin-polarised, light settings) on 4 vCPUs (AMD EPYC), summing to 2.4 min.", "r²SCAN relaxation (4 atoms, 640 k-points, 5 steps): 15 s on 4 vCPUs (AMD EPYC).", "r²SCAN relaxation (4 atoms, 3,456 k-points, 4 steps): 13 s on 16 vCPUs (AMD EPYC).", "r²SCAN single point with band energies (4 atoms, 686 k-points, bands at 576 k-points): 23 s on 4 vCPUs (AMD EPYC).", "r²SCAN single point with density of states (4 atoms, 2,304 k-points): 19 s on 4 vCPUs (AMD EPYC).", "r²SCAN+SOC single point with density of states (4 atoms, 2,304 k-points): 22 s on 16 vCPUs (AMD EPYC).", "Together these used 24 vCPU-minutes."]}}